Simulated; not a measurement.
{"formula": "C6H18N8O6S2", "space_group": "P-1", "property": "relaxed structure and formation energy", "method": {"name": "r²SCAN+rVV10", "program": "dft", "known_error": "On molecular and organic crystals with hydrogen in our tests, none with a Hubbard U, it put 14 formation energies 0.1 eV per atom below their measured enthalpies, and made volumes 5% too small, on average. Its competing phases and elements may have used any of our builds. Put on one zero, their energies agreed within 0.13 meV per atom in nine of ten, but about one magnetic run in fifty ended in another state."}, "notes": ["The hull is built from a list of measured and predicted phases of these elements, in the same method. Most of those were relaxed by a learned potential and then loosely by DFT, which in a few left the potential's cell as it was.", "The formation energy leaves out zero-point energy, which matters with so much hydrogen, and in our tests those of compounds rich in N–H bonds lay 0.06 to 0.19 eV per atom below their measured enthalpies.", "The cohesive energy is relative to free atoms, and not to free molecules.", "An organic compound can lie far above the hull and still keep, since its bonds change only over high barriers.", "The groups are judged by their atoms' distances, and leave out bonds to metals.", "A label such as C1 counts that element's sites, in the structure's order.", "The formation energy is relative to graphite, H₂ molecules, O₂ molecules, N₂ molecules and orthorhombic S₈.", "Our list of phases has no other structure of this formula, so none was compared.", "In a crystal of molecules, the gap in r²SCAN+rVV10 was typically 35 to 45% narrower than by G₀W₀ in our tests."], "values": {"formation_energy_eV_per_atom": -0.546, "energy_above_hull_meV_per_atom": 60, "cohesive_energy_eV_per_atom": 4.29, "band_gap_eV": 3.31, "gap_is_direct": true, "least_direct_gap_eV": 3.31, "density_g_per_cm3": 1.7, "volume_Å3_per_atom": 8.84, "magnetic_order": "none", "covalent_groups_of_non_metals_per_formula_unit": {"C2O4": 1, "C2H7N4S": 2, "H2O": 2}, "dimensions_of_bonding": 0, "is_polar": false, "nearest_neighbours_Å": {"H–O": 0.98, "H–N": 1.01, "C–O": 1.24, "C–N": 1.32, "C–S": 1.68}, "neighbours": {"C1": "2 O at 1.24 and 1.27 Å (126° apart) and 1 C at 1.56 Å", "C2": "2 N at 1.33 and 1.38 Å (113° apart) and 1 S at 1.68 Å", "C3": "3 N (2 at 1.32 and 1 at 1.37 Å)", "H1, H2, H3, H4 and H5": "1 N at 1.01 to 1.03 Å, facing 1 O at 1.85 to 2.00 Å (N–H···O 144 to 173°)", "H6": "1 N at 1.02 Å, facing 1 S at 2.23 Å (N–H···S 134°)", "H7": "1 N at 1.01 Å, facing 1 O at 2.06 Å (N–H···O 145°)", "H8 and H9": "1 O at 0.98 Å, facing 1 O at 1.79 to 1.84 Å (O–H···O 173 to 174°)", "O1 and O2": "1 C at 1.24 to 1.27 Å", "O3": "2 H at 0.98 Å (106° apart)", "N1, N3 and N4": "2 H at 1.01 to 1.02 Å (119 to 123° apart) and 1 C at 1.32 to 1.33 Å", "N2": "1 H at 1.03 Å and 2 C at 1.37 and 1.38 Å (C–N–C 131°)", "S": "1 C at 1.68 Å"}, "lowest_mixture_of_other_formulas": [{"formula": "NH4CH2O2N", "space_group": "Ibam", "share_of_atoms": 0.511, "formation_energy_eV_per_atom": -0.731, "structure_is_from": "the Materials Project"}, {"formula": "(NH4)2SO4", "space_group": "Pna2_1", "share_of_atoms": 0.214, "formation_energy_eV_per_atom": -0.92, "structure_is_from": "the Materials Project"}, {"formula": "(NH4)2S5", "space_group": "P2_1/c", "share_of_atoms": 0.107, "formation_energy_eV_per_atom": -0.3, "structure_is_from": "the Materials Project"}, {"formula": "C", "share_of_atoms": 0.104}, {"formula": "N2", "space_group": "P4_2/mnm", "share_of_atoms": 0.064, "formation_energy_eV_per_atom": -0.047, "structure_is_from": "the Materials Project"}], "energy_above_that_mixture_meV_per_atom": 60}, "measured": ["Measured at 100 K: a = 7.006 Å, b = 7.221 Å, c = 7.837 Å, α = 111.89°, β = 90.82° and γ = 91.02° (Hołyńska and Kubiak, Acta Crystallographica C, 2009; COD 2017218). The relaxed volume is 3.8% smaller. In the measured cell, the relaxed fractional coordinates put every atom but H within 0.06 Å of its measured place, and every H within 0.28 Å. A measured place of H is often rough, above all where it was found with X-rays, which hardly see H and put it too near the atom that it is bonded to.", "Measured: volume 9.19 Å³/atom (100 K, diffraction)."], "structure": {"cell": {"a": 6.879, "b": 7.111, "c": 7.816, "alpha": 112.18, "beta": 90.66, "gamma": 91.78}, "sites": [["C", "2i", 0.0625, 0.4475, 0.0519], ["C", "2i", 0.2081, 0.0979, 0.4413], ["C", "2i", 0.2826, 0.9162, 0.6508], ["H", "2i", 0.1036, 0.3794, 0.5843], ["H", "2i", 0.1155, 0.3095, 0.3436], ["H", "2i", 0.1981, 0.2016, 0.7251], ["H", "2i", 0.2391, 0.0741, 0.9234], ["H", "2i", 0.3243, 0.8258, 0.8614], ["H", "2i", 0.3473, 0.7286, 0.3917], ["H", "2i", 0.3868, 0.6383, 0.5733], ["H", "2i", 0.363, 0.5074, 0.8597], ["H", "2i", 0.426, 0.3991, 0.123], ["O", "2i", 0.0036, 0.4455, 0.2008], ["O", "2i", 0.2178, 0.3695, 0.9739], ["O", "2i", 0.4525, 0.5759, 0.8037], ["N", "2i", 0.1458, 0.2791, 0.4587], ["N", "2i", 0.2287, 0.0774, 0.6091], ["N", "2i", 0.271, 0.9383, 0.8256], ["N", "2i", 0.3413, 0.7449, 0.5266], ["S", "2i", 0.2544, 0.9176, 0.2351]], "relaxed_in": "r²SCAN+rVV10", "before_relaxation": {"source": "a measured one from the Crystallography Open Database", "space_group": "P-1", "cell": {"a": 7.006, "b": 7.221, "c": 7.837, "alpha": 111.89, "beta": 90.82, "gamma": 91.02}, "sites": [["C", "2i", 0.0623, 0.4476, 0.0522], ["C", "2i", 0.2062, 0.0985, 0.4434], ["C", "2i", 0.2843, 0.9205, 0.6548], ["H", "2i", 0.116, 0.347, 0.555], ["H", "2i", 0.122, 0.302, 0.355], ["H", "2i", 0.203, 0.18, 0.705], ["H", "2i", 0.24, 0.057, 0.907], ["H", "2i", 0.317, 0.85, 0.861], ["H", "2i", 0.3466, 0.734, 0.425], ["H", "2i", 0.378, 0.667, 0.573], ["H", "2i", 0.382, 0.524, 0.848], ["H", "2i", 0.445, 0.408, 0.138], ["O", "2i", 0.0043, 0.4472, 0.2013], ["O", "2i", 0.2151, 0.3706, 0.9745], ["O", "2i", 0.4534, 0.5749, 0.8018], ["N", "2i", 0.1419, 0.2752, 0.4586], ["N", "2i", 0.2284, 0.08, 0.6124], ["N", "2i", 0.2752, 0.9449, 0.8301], ["N", "2i", 0.3427, 0.7524, 0.5319], ["S", "2i", 0.2531, 0.9195, 0.2392]]}}, "notes_on_the_results": {"notes": ["DFT reaches this structure both by itself and after a learned potential has taken the relaxation's first steps. No distortion of lower symmetry was looked for, except any that an order of spins or orbitals brings, so the crystal may be unstable against one.", "The strongest bonds, judged by their lengths, form separate C₂H₇N₄S, C₂O₄ and H₂O groups, and the shortest contact between those is H–O at 1.79 Å. Between atoms other than H it is O–O at 2.77 Å.", "The relaxed crystal is itself among the listed phases, one from the Materials Project, and the Materials Project or the COD lists a sample in its space group.", "No moments survive from a start with parallel spins.", "The band gap is direct, at the zone-boundary point k = (0.5, 0, 0). Here k is in the reciprocal axes of the conventional cell."]}, "run_times": {"relaxation_and_ground_state": ["The learned potential PET-MAD, first guess at the structure, which DFT may not use (40 atoms): 28 s on 4 vCPUs (AMD EPYC).", "r²SCAN+rVV10 single point, 2 runs (40 atoms, 36 k-points, spin-polarised): 11 to 19 s each on 16 vCPUs.", "r²SCAN+rVV10 relaxation, 4 runs (40 atoms): from 11 s (3×3×3 k-mesh, 6 steps) to 23 s (120 k-points, 2 steps) on 16 vCPUs, summing to 69 s.", "r²SCAN+rVV10 single point with band energies, 3 runs (40 atoms, 32 k-points): from 6 s (bands at 15 k-points) to 15 s (bands at 126 k-points) on 16 vCPUs (AMD EPYC), summing to 29 s.", "Together these used 36 vCPU-minutes."]}}